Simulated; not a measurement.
{"formula": "Ca3BCNCl2", "space_group": "Pnma", "property": "lattice thermal conductivity", "of": {"temperature_K": 300}, "method": {"name": "the phonons' Boltzmann equation with three-phonon, four-phonon and isotope scattering, and wave-like tunnelling between branches, on forces from r²SCAN", "program": "The DFT code, phono3py 4.13 and FourPhonon 1.3, with our own scripts for the force constants", "known_error": "In our test of r²SCAN near 300 K on 44 crystals that are bonded in three dimensions, it lay typically 13% above single crystals' measured values and 50% above polycrystals', and one in ten was off by a factor of 2."}, "notes": ["The crystal is taken as perfectly ordered, and any mixing of its elements on one kind of site, as in a solid solution, would usually lower the conductivity, and greatly if their masses differ widely.", "The conductivity is a mean over directions, for the perfect lattice as it is at 0 K, whether or not that survives to this temperature.", "The force constants were fitted to the forces in 46 randomly displaced supercells, with Born charges found by perturbation theory with r²SCAN.", "The strongest bonds set the cubic forces' share, which says little of a loosely held atom.", "The carriers' medians are weighted by the heat that each mode carries, and that of the free path needn't be the product of the other two. These medians follow whichever modes still carry the heat, so more scattering can raise them.", "The carriers' speed along a direction is only its part that way, and the figures that name no direction are of the mean.", "Branches are counted from the lowest at each wavevector.", "The phonons' mesh has 165 wavevectors, and a listed mode's share of the heat is that of all its equivalent wavevectors together. The modes nearest Γ also stand for the longer waves that the mesh misses, so their shares, and those of the lowest frequencies, depend on the mesh.", "Tunnelling between branches is in the conductivity, and is left out of the shares of the heat and of the medians.", "An element's sites are numbered in the order in which the structure lists them.", "Wavevectors q are in the reciprocal axes of the conventional cell.", "The remaining notes are on the crystal's structure and ground state.", "The gap in r²SCAN is typically 20 to 30% too narrow, by our tests."], "structure": {"cell": {"a": 13.956, "b": 3.831, "c": 11.129}, "sites": [["Ca", "4c", 0.0978, 0.25, 0.1422], ["Ca", "4c", 0.3087, 0.25, 0.2968], ["Ca", "4c", 0.3647, 0.25, 0.9305], ["B", "4c", 0.2577, 0.25, 0.5972], ["C", "4c", 0.2981, 0.25, 0.7167], ["N", "4c", 0.2259, 0.25, 0.4825], ["Cl", "4c", 0.0593, 0.25, 0.8952], ["Cl", "4c", 0.4864, 0.25, 0.1404]], "relaxed_in": "r²SCAN", "starting_structure": "a calculated one from the Materials Project"}, "values": {"conductivity_W_per_m_K": 3.2, "conductivity_by_axis_W_per_m_K": {"a": 1.7, "b": 5.7, "c": 2.3}, "isotopically_pure_conductivity_W_per_m_K": 3.3, "conductivity_in_100_nm_grains_W_per_m_K": 2.7, "conductivity_by_axis_within_one_100_nm_grain_W_per_m_K": {"a": 1.4, "b": 4.9, "c": 1.9}, "frequency_below_which_heat_is_carried_in_100_nm_grains_cm-1": {"50%": 94, "90%": 233}, "percent_of_heat_by_the_lowest_three_branches_in_100_nm_grains": 34, "lattice_thermal_diffusivity_mm2_per_s": 1.8, "isochoric_heat_capacity_MJ_per_m3_K": 1.8, "heat_carriers": {"median_free_path_nm": 11, "median_speed_km_per_s": 2.6, "median_lifetime_ps": 4.3, "percent_of_heat_capacity_that_carries_half_the_heat": 2.4}, "heat_carriers_along_the_best_direction": {"median_speed_km_per_s": 2.1, "median_lifetime_ps": 3.8, "percent_of_heat_capacity_that_carries_half_the_heat": 2.8}, "heat_carriers_along_the_worst_direction": {"median_speed_km_per_s": 2.3, "median_lifetime_ps": 4.8, "percent_of_heat_capacity_that_carries_half_the_heat": 0.51}, "frequency_below_which_heat_is_carried_cm-1": {"50%": 79, "90%": 205}, "percent_of_heat_by_frequency_cm-1": {"0 to 50": 22, "50 to 100": 38, "100 to 150": 20, "150 to 200": 8, "200 to 250": 3, "250 to 300": 1, "300 to 350": 2, "over 350": 4}, "percent_of_heat_by_branch": {"1": 16, "2": 12, "3": 14, "4": 5, "5": 4, "6": 6, "7 to 96": 43}, "modes_that_carry_the_most_heat": [{"branch": 3, "at": "q = (0, 1/11, 1/5)", "equivalent_wavevectors": 4, "frequency_cm-1": 58, "speed_km_per_s": 5.6, "lifetime_ps": 12, "percent_of_heat": 3.4}, {"branch": 3, "at": "q = (0, 1/11, 0)", "equivalent_wavevectors": 2, "frequency_cm-1": 51, "speed_km_per_s": 6.2, "lifetime_ps": 14, "percent_of_heat": 3.1}, {"branch": 1, "at": "q = (0, 1/11, 0)", "equivalent_wavevectors": 2, "frequency_cm-1": 19, "speed_km_per_s": 2.7, "lifetime_ps": 46, "percent_of_heat": 2.1}, {"branch": 3, "at": "q = (0, 0, 1/5)", "equivalent_wavevectors": 2, "frequency_cm-1": 42, "speed_km_per_s": 6.7, "lifetime_ps": 9.6, "percent_of_heat": 1.7}, {"branch": 2, "at": "q = (1/3, 1/11, 1/5)", "equivalent_wavevectors": 8, "frequency_cm-1": 48, "speed_km_per_s": 3.5, "lifetime_ps": 7.5, "percent_of_heat": 1.6}, {"branch": 2, "at": "q = (1/3, 1/11, 0)", "equivalent_wavevectors": 4, "frequency_cm-1": 39, "speed_km_per_s": 3.2, "lifetime_ps": 15, "percent_of_heat": 1.6}, {"branch": 1, "at": "q = (0, 0, 1/5)", "equivalent_wavevectors": 2, "frequency_cm-1": 14, "speed_km_per_s": 2.2, "lifetime_ps": 80, "percent_of_heat": 1.6}, {"branch": 6, "at": "q = (1/3, 0, 1/5)", "equivalent_wavevectors": 4, "frequency_cm-1": 59, "speed_km_per_s": 5.1, "lifetime_ps": 6.0, "percent_of_heat": 1.5}], "heat_capacity_weighted_anharmonic_linewidth_percent_of_frequency": 1.6, "cubic_forces_at_classical_thermal_displacements_percent_of_harmonic": 17, "four_phonon_percent_of_heat_carrying_phonons_scattering": 11, "tunnelling_percent_of_conductivity": 11}, "ground_state": {"method": "r²SCAN", "program": "dft", "energy_above_hull_meV_per_atom": 0, "magnetic_order": "none"}, "notes_on_the_results": {"notes": ["The conductivity would be 14% higher without four-phonon scattering, and 4% lower in the relaxation-time approximation.", "Our own correction for the longest sound waves, which phono3py's mesh samples poorly, gives 10% of the conductivity.", "The grains' walls are taken to scatter every phonon. The conductivity in grains includes 0.37 W/(m K) of tunnelling, which was calculated again with the walls' scattering added to the modes' widths. The values by axis within one grain include tunnelling.", "Tunnelling isn't calculated again for the mean values without four-phonon scattering and with one isotope of each element, but is held at 0.37 W/(m K).", "By the fitted force constants, the lowest optical mode at Γ is 49 cm⁻¹, moving the atoms mostly along b, with 64% of its kinetic energy on Ca (23% on Ca2 and 22% on Ca3) and 20% on Cl (11% on Cl2); and the lowest mode of the waves that double the cell, at q = (0, 0, 1/2), is 32 cm⁻¹, moving the atoms mostly along b, with 57% of its kinetic energy on Ca (20% on Ca3 and 20% on Ca2) and 27% on Cl (14% on Cl2 and 13% on Cl1). Under 40 cm⁻¹ the fit can be off by tens of cm⁻¹, and can hide a weak instability. A mode can be low because its atoms are heavy, so these shares needn't show which atom is held most loosely.", "A separate calculation of its harmonic spectrum, by frozen waves, found no imaginary mode at its own wavevectors."]}, "run_times": {"this_property": ["Drawing of randomly displaced supercells: 3 s on 4 vCPUs (AMD EPYC).", "r²SCAN single point, 50 runs: from 8 s (96 atoms, 2 k-points) to 65 s (160 atoms, 4 k-points) on 16 vCPUs (AMD EPYC), summing to 17 min.", "r²SCAN DFPT permittivity and Born charges with their ground state (32 atoms, 24 k-points, further k-points of its own for the field's response): 41 s on 16 vCPUs (AMD EPYC).", "phono3py and FourPhonon, phonon Boltzmann transport with three-phonon scattering and randomly sampled four-phonon processes, after a fit of force constants to given forces (32 atoms, 165 three-phonon q-points): 9.5 min on 16 vCPUs (AMD EPYC).", "Together these used 7.1 vCPU-hours."]}}